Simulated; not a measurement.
{"material": "Ga(010) on WB(110) (α-MoB structure)", "family": "metal films on borides", "design": {"metal": "Ga(010)", "substrate": "WB(110)"}, "interface": "Ga(010) on WB(110) (α-MoB structure)", "metal_structure": "α-gallium", "model": "A clean film on a clean face, at 0 K. It is strained to a common cell with at least six of its atoms to a layer, and never to a smaller one or a multiple of that, even where the two lattices match, so it usually meets the face at many different sites. The work of adhesion is the work to part them, or twice the metal's surface energy if that is less. The contact angle follows from it by the Young–Dupré equation.", "method": "r²SCAN+rVV10 with PAW at 450 eV, in the DFT code. The learned potential PET-MAD searched for the face's reconstruction and the film's placing, and DFT relaxed the lowest that it found, with the ceramic's lower half held and the film's outer layers rigid. There is no dipole correction. Each material's crystal and surface energy, and an insulator's band edges, were calculated once beforehand, and aren't among this design's timed runs.", "check_against_measurements": {"summary": "The work of adhesion was compared with published wetting, mostly read at second hand (Samsonov 1973, Passerone 2006 and 2007, and others). Nearly all is of liquid drops, whose works were divided by 0.78, the median ratio of the liquids' measured tensions to the calculated surface energies. On 18 pairs, changes were 1.21 J/m² off, against 1.36 for predicting none. All 18 were calculated to wet fully, though 13 were measured at over 90°, perhaps on oxidised faces. Each value is then twice the metal's surface energy, whatever the substrate. With one disputed pair, Cu on TiB₂, the method is no better than predicting no change. The height is unchecked. Those pairs are all on TiB₂, ZrB₂ and HfB₂, so the other borides are unchecked, as are films of Sb, Bi and compounds.", "properties": {"work of adhesion": {"bar": "missed, with an error in a change of 1.21 J/m² where at most 0.45 was allowed, and 55% of signs right where 80% were needed", "least_change_taken_as_resolved": "1.3 J/m²"}}}, "known_limit": "The work to part is the strained film's, while the metal's surface energy is the unstrained one. The contact angle, the cap on the work of adhesion and any interface energy therefore mix the two, and may be biased where the strain changes the film's area by over 5%, as it does in this cell. The size of that bias wasn't calculated.", "caution": "Some of these results are doubtful; see the notes after them.", "work_of_adhesion_J_per_m2": 2.34, "work_to_part_J_per_m2": 2.34, "work_to_part_before_sides_relax_J_per_m2": 2.95, "work_to_part_by_PET_MAD_J_per_m2": 1.98, "given_back_as_sides_relax_J_per_m2": {"film": 0.22, "ceramic": 0.39}, "contact_angle_degrees": 40, "metal_surface_energy_J_per_m2": 1.32, "ceramic_surface_energy_mean_of_both_faces_J_per_m2": 2.87, "first_layer_above_highest_ceramic_atom_angstrom": 1.75, "first_layer_to_nearest_ceramic_atom": {"Ga–W": {"least_angstrom": 2.64, "mean_angstrom": 2.71, "film_atoms": 8, "film_atoms_near_the_least": 8, "near_means_within_angstrom": 0.35}, "Ga–B": {"least_angstrom": 2.25, "mean_angstrom": 2.46, "film_atoms": 8, "film_atoms_near_the_least": 6, "near_means_within_angstrom": 0.35}}, "in_the_top_angstrom_of_a_cell_of_the_bare_face": "4 B and 2 W", "area_angstrom2": 74.5, "film_principal_strains": [-0.0163, -0.0546], "angle_as_laid_between_film_shortest_in_plane_bond_and_face_shortest_repeat_degrees": 55.3, "k_mesh": [6, 2, 1], "crystals": ["WB is indexed in I41/amd, with a = 3.124 Å, c = 16.869 Å, as DFT relaxed it. It started from the Crystallography Open Database's entry 9008954, which PET-MAD relaxed first.", "Ga is indexed in Cmce, with a = 4.461 Å, b = 7.564 Å, c = 4.491 Å, as DFT relaxed it."], "structure_relaxed_by_PET_MAD": {"cell_angstrom": [[-1.119, 4.273, 0.0], [-16.319, -4.273, 0.0], [0.0, 0.0, 29.967]], "elements": ["W", "W", "W", "W", "B", "B", "B", "B", "W", "W", "W", "W", "B", "B", "B", "B", "W", "W", "W", "W", "B", "B", "B", "B", "W", "W", "W", "W", "B", "B", "B", "B", "W", "W", "W", "W", "B", "B", "B", "B", "W", "W", "W", "W", "B", "B", "B", "B", "W", "W", "W", "W", "B", "B", "B", "B", "W", "W", "W", "W", "B", "B", "B", "B", "Ga", "Ga", "Ga", "Ga", "Ga", "Ga", "Ga", "Ga", "Ga", "Ga", "Ga", "Ga", "Ga", "Ga", "Ga", "Ga", "Ga", "Ga", "Ga", "Ga", "Ga", "Ga", "Ga", "Ga", "Ga", "Ga", "Ga", "Ga", "Ga", "Ga", "Ga", "Ga", "Ga", "Ga", "Ga", "Ga", "Ga", "Ga", "Ga", "Ga", "Ga", "Ga", "Ga", "Ga", "Ga", "Ga", "Ga", "Ga"], "positions_angstrom": [[-8.173, 1.287, 5.686], [-15.772, -2.986, 5.686], [-1.662, 2.989, 5.686], [-9.262, -1.284, 5.686], [-1.749, 0.703, 5.5], [-10.468, 0.703, 5.5], [-6.967, -0.702, 5.501], [-15.686, -0.702, 5.501], [-5.532, 0.845, 6.635], [-13.131, -3.428, 6.635], [-4.306, 3.43, 6.636], [-11.905, -0.843, 6.636], [-3.267, 1.396, 6.113], [-11.986, 1.396, 6.113], [-5.445, -1.394, 6.105], [-14.164, -1.394, 6.105], [-7.615, -0.868, 7.755], [-16.333, -0.868, 7.755], [-1.105, 0.868, 7.755], [-9.824, 0.868, 7.755], [-2.363, 2.806, 7.761], [-9.963, -1.468, 7.761], [-7.475, 1.467, 7.761], [-15.075, -2.806, 7.761], [-4.945, -1.295, 8.805], [-13.664, -1.295, 8.805], [-3.774, 1.295, 8.805], [-11.374, -2.978, 8.805], [-2.549, -0.668, 8.805], [-11.268, -0.668, 8.805], [-6.17, 0.668, 8.805], [-13.769, -3.606, 8.805], [-8.142, 1.289, 9.951], [-15.735, -2.987, 9.975], [-1.697, 2.98, 9.976], [-9.299, -1.281, 9.946], [-1.804, 0.667, 9.972], [-10.526, 0.68, 9.96], [-6.915, -0.675, 9.968], [-15.636, -0.676, 9.986], [-5.484, 0.845, 10.994], [-13.097, -3.402, 10.991], [-4.335, 3.393, 10.995], [-11.958, -0.839, 10.994], [-3.09, 1.453, 11.016], [-11.822, 1.484, 11.001], [-6.735, 2.8, 11.012], [-14.337, -1.462, 11.036], [-7.595, -0.841, 12.184], [-16.285, -0.847, 12.165], [-1.143, 0.824, 12.178], [-9.852, 0.851, 12.131], [-2.287, 2.808, 12.378], [-9.994, -1.448, 12.165], [-7.459, 1.457, 12.161], [-15.139, -2.842, 12.391], [-6.039, 2.984, 13.124], [-13.654, -1.272, 13.148], [-3.816, 1.25, 13.126], [-11.393, -2.973, 13.125], [-3.667, 3.541, 13.217], [-11.338, -0.676, 13.203], [-6.139, 0.7, 13.211], [-13.735, -3.541, 13.21], [-8.076, 1.562, 14.323], [-11.48, 0.635, 15.5], [-15.618, -0.707, 15.061], [-20.103, -1.688, 15.408], [-10.461, 2.994, 14.321], [-13.996, 1.539, 15.389], [-18.122, 0.394, 14.808], [-22.3, -0.002, 15.455], [-6.926, -0.754, 16.852], [-10.307, -1.258, 16.829], [-15.065, -2.773, 16.775], [-18.895, -3.784, 16.815], [-8.824, 0.959, 16.728], [-13.345, -0.616, 16.895], [-17.526, -1.576, 16.741], [-22.218, -2.421, 16.946], [-9.322, 1.293, 19.261], [-13.402, 0.224, 19.261], [-17.482, -0.844, 19.261], [-21.561, -1.912, 19.261], [-7.652, 3.237, 19.261], [-11.731, 2.168, 19.261], [-15.811, 1.1, 19.261], [-19.891, 0.032, 19.261], [-8.763, -0.844, 20.686], [-12.842, -1.912, 20.686], [-16.922, -2.981, 20.686], [-21.002, -4.049, 20.686], [-7.092, 1.1, 20.686], [-11.172, 0.032, 20.686], [-15.251, -1.037, 20.686], [-19.331, -2.105, 20.686], [-7.282, 1.827, 23.043], [-11.362, 0.758, 23.043], [-15.442, -0.31, 23.043], [-19.521, -1.378, 23.043], [-9.691, 2.703, 23.043], [-13.771, 1.634, 23.043], [-17.851, 0.566, 23.043], [-21.93, -0.502, 23.043], [-6.723, -0.31, 24.467], [-10.802, -1.378, 24.467], [-14.882, -2.447, 24.467], [-18.962, -3.515, 24.467], [-9.132, 0.566, 24.467], [-13.212, -0.502, 24.467], [-17.291, -1.571, 24.467], [-21.371, -2.639, 24.467]]}, "structure_relaxed_by_DFT": {"cell_angstrom": [[-1.119, 4.273, 0.0], [-16.319, -4.273, 0.0], [0.0, 0.0, 29.967]], "elements": ["W", "W", "W", "W", "B", "B", "B", "B", "W", "W", "W", "W", "B", "B", "B", "B", "W", "W", "W", "W", "B", "B", "B", "B", "W", "W", "W", "W", "B", "B", "B", "B", "W", "W", "W", "W", "B", "B", "B", "B", "W", "W", "W", "W", "B", "B", "B", "B", "W", "W", "W", "W", "B", "B", "B", "B", "W", "W", "W", "W", "B", "B", "B", "B", "Ga", "Ga", "Ga", "Ga", "Ga", "Ga", "Ga", "Ga", "Ga", "Ga", "Ga", "Ga", "Ga", "Ga", "Ga", "Ga", "Ga", "Ga", "Ga", "Ga", "Ga", "Ga", "Ga", "Ga", "Ga", "Ga", "Ga", "Ga", "Ga", "Ga", "Ga", "Ga", "Ga", "Ga", "Ga", "Ga", "Ga", "Ga", "Ga", "Ga", "Ga", "Ga", "Ga", "Ga", "Ga", "Ga", "Ga", "Ga"], "positions_angstrom": [[-8.173, 1.287, 5.686], [-15.772, -2.986, 5.686], [-1.662, 2.989, 5.686], [-9.262, -1.284, 5.686], [-1.749, 0.703, 5.5], [-10.468, 0.703, 5.5], [-6.967, -0.702, 5.501], [-15.686, -0.702, 5.501], [-5.532, 0.845, 6.635], [-13.131, -3.428, 6.635], [-4.306, 3.43, 6.636], [-11.905, -0.843, 6.636], [-3.267, 1.396, 6.113], [-11.986, 1.396, 6.113], [-5.445, -1.394, 6.105], [-14.164, -1.394, 6.105], [-7.615, -0.868, 7.755], [-16.333, -0.868, 7.755], [-1.105, 0.868, 7.755], [-9.824, 0.868, 7.755], [-2.363, 2.806, 7.761], [-9.963, -1.468, 7.761], [-7.475, 1.467, 7.761], [-15.075, -2.806, 7.761], [-4.945, -1.295, 8.805], [-13.664, -1.295, 8.805], [-3.774, 1.295, 8.805], [-11.374, -2.978, 8.805], [-2.549, -0.668, 8.805], [-11.268, -0.668, 8.805], [-6.17, 0.668, 8.805], [-13.769, -3.606, 8.805], [-8.148, 1.292, 9.932], [-15.746, -2.992, 9.966], [-1.69, 2.978, 9.97], [-9.289, -1.282, 9.937], [-1.803, 0.667, 9.962], [-10.513, 0.682, 9.948], [-6.923, -0.675, 9.959], [-15.639, -0.684, 9.974], [-5.497, 0.85, 10.998], [-13.092, -3.412, 10.99], [-4.339, 3.396, 10.992], [-11.953, -0.836, 10.999], [-3.099, 1.453, 11.004], [-11.825, 1.486, 10.982], [-6.74, 2.807, 11.002], [-14.334, -1.473, 11.021], [-7.581, -0.818, 12.176], [-16.291, -0.83, 12.147], [-1.147, 0.806, 12.169], [-9.87, 0.844, 12.103], [-2.298, 2.785, 12.343], [-9.979, -1.453, 12.153], [-7.475, 1.476, 12.133], [-15.129, -2.82, 12.352], [-6.038, 3.0, 13.126], [-13.632, -1.278, 13.144], [-3.834, 1.247, 13.117], [-11.402, -2.966, 13.117], [-3.672, 3.541, 13.228], [-11.304, -0.662, 13.247], [-6.168, 0.72, 13.233], [-13.745, -3.563, 13.204], [-8.069, 1.57, 14.329], [-11.469, 0.537, 15.434], [-15.708, -0.742, 14.951], [-19.956, -1.71, 15.397], [-10.457, 2.956, 14.31], [-14.015, 1.472, 15.321], [-18.101, 0.566, 14.78], [-22.219, 0.017, 15.45], [-6.919, -0.666, 16.807], [-10.261, -1.366, 16.814], [-15.034, -2.768, 16.747], [-18.784, -3.817, 16.812], [-8.903, 0.991, 16.682], [-13.316, -0.647, 16.862], [-17.502, -1.516, 16.732], [-22.188, -2.351, 16.889], [-9.316, 1.297, 19.242], [-13.396, 0.229, 19.242], [-17.475, -0.84, 19.242], [-21.555, -1.908, 19.242], [-7.645, 3.241, 19.242], [-11.725, 2.173, 19.242], [-15.805, 1.104, 19.242], [-19.884, 0.036, 19.242], [-8.756, -0.84, 20.667], [-12.836, -1.908, 20.667], [-16.916, -2.976, 20.667], [-20.995, -4.045, 20.667], [-7.086, 1.104, 20.667], [-11.166, 0.036, 20.667], [-15.245, -1.032, 20.667], [-19.325, -2.1, 20.667], [-7.276, 1.831, 23.024], [-11.356, 0.763, 23.024], [-15.436, -0.306, 23.024], [-19.515, -1.374, 23.024], [-9.685, 2.707, 23.024], [-13.765, 1.639, 23.024], [-17.844, 0.57, 23.024], [-21.924, -0.498, 23.024], [-6.717, -0.306, 24.448], [-10.796, -1.374, 24.448], [-14.876, -2.442, 24.448], [-18.956, -3.51, 24.448], [-9.126, 0.57, 24.448], [-13.205, -0.498, 24.448], [-17.285, -1.566, 24.448], [-21.365, -2.635, 24.448]]}, "notes_on_the_results": {"warnings": ["Ga(010) is a costly face of α-Ga (1.32 J/m², against 0.75 for (100) by the same method), so it overstates how strongly gallium can hold."]}, "run_times": ["search of a film's placings with PET-MAD (112 atoms): 93 s on 16 vCPUs (AMD EPYC).", "r²SCAN+rVV10 relaxation of a slab, 5 runs (48 to 112 atoms): 75 to 681 s each on 16 vCPUs (Intel Xeon)."]}